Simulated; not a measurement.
{"formula": "Ti2CS", "space_group": "P6_3/mmc", "property": "the elastic constants, and the bulk, shear and Young's moduli", "method": {"name": "small strains, starting from the crystal as relaxed in PBE", "program": "our DFT code", "run_in": "PBE", "as_run": ["Our DFT code strained the relaxed crystal, in PBE."], "in_general": "The cell is strained slightly along each independent direction, its atoms are relaxed, and the elastic constants are read from the stresses, in the ground state's own method and magnetic order. The moduli are Hill's means for a dense polycrystal at 0 K. They say how a perfect crystal gives at first, and nothing of when it yields or breaks. Our DFT code, VASP or ABINIT gives the forces and stresses, and our own scripts fit the constants to them. Outside our DFT code they also relax the atoms, and they correct VASP's stress for its cutoff."}, "notes": ["Our DFT code strained the relaxed crystal, in PBE."], "structure": {"cell": {"a": 3.203, "c": 11.259}, "sites": [["Ti", "4f", "1/3", "2/3", 0.5991], ["C", "2a", 0, 0, 0], ["S", "2c", "1/3", "2/3", 0.25]], "relaxed_in": "PBE", "starting_structure": "a measured one from the Crystallography Open Database"}, "values": {"bulk_modulus_in_GPa": 180, "shear_modulus_in_GPa": 133, "Young's_modulus_in_GPa": 321}, "notes_on_the_results": {"notes": ["Elastic constants in GPa (atoms relaxed under strains of about 2%, x along a and y in the plane of a and b): C₁₁ = 332, C₁₂ = 96.7, C₁₃ = 102, C₃₃ = 354, C₄₄ = 159.", "A polycrystal, by Hill's mean: bulk modulus 180 GPa, shear modulus 133 GPa, Young's modulus 321 GPa, Poisson's ratio 0.20."]}, "run_times": {"this_calculation": ["Our DFT code, PBE relaxation in a fixed cell for the elastic constants, 4 runs (8 atoms, 2,646 k-points): from 6 s (3 steps) to 51 s (4 steps) on 16 vCPUs, summing to 99 s."]}}